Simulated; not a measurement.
{"compound": "In2(C10H22N2O2)(Me)4", "formula": "C14H34In2N2O2", "g_per_mol": 492.1, "ligands_with_charges_guessed_from_their_bond_lengths": {"C10H22N2O2": "CC(C)(C)N([O-])CCN([O-])C(C)(C)C, bound by 2 N and 2 O to 2 metal atoms in the start", "Me": "[CH3-], bound by 1 C in the start"}, "crystal": "This packing is hypothetical. The start is the measured structure of Ga2(C10H22N2O2)(Me)4 (at 153 K, Bösing et al., 2008, doi:10.1039/b718268f; COD 7003668), with its Ga replaced by In. A real crystal of the compound, if there is one, may pack or join in another way, which would probably make it less volatile. As it's used here, it's in C2/c and is made of molecules, with 2 C14H34In2N2O2 in a primitive cell.", "method": "Plane-wave PAW DFT in VASP 6.6.1, at 520 eV, without spin–orbit coupling. rev-vdW-DF2 relaxed the crystal, with its cell and in its starting symmetry unless a mode at Γ proved clearly unstable, and the free molecule. r²SCAN-D4, r²SCAN+rVV10 and, in all but the dearest crystals, PBE0-D4 are single points on those structures. The compound is taken to stay this crystal and to evaporate whole: melting, other crystal forms, the loss of a ligand and decomposition weren't calculated, so a value doesn't show that it can be sublimed. Each molecule is in a cube that keeps it over 9 Å from its images, with a dipole correction. The crystal's k-mesh is 2×2×1 for its energies, in a primitive cell of 7.7×8.3×17.3 Å, and repeats over at least 10.5 Å for its relaxation. PBE0's exact exchange is cut off at 7 Å in both phases. No larger or smaller molecule was tried in the vapour. Its vibrations weren't calculated, so it has no vapour pressure, and the crystal's stability is untested.", "known_errors": ["In a check against measurements, rev-vdW-DF2 met our marks for enthalpies and temperatures, but missed our mark for changes between like compounds. They're mostly halides, carbonyls, cyclopentadienyls and β-diketonates, with no amide or alkoxide. Some vibrations, single points and gases' shapes were redone after its first scores.", "On 69 measured crystals the enthalpy's mean error was 13% in rev-vdW-DF2, 13% in r²SCAN-D4, 19% in r²SCAN+rVV10 and 11% in PBE0-D4, with biases of +8%, +3%, +17% and +3%. Part of that is the measurements', as two of one compound differ by 13% on average, in the 39 that have several. In rev-vdW-DF2 the change between 92 like pairs was off by 14 kJ/mol (81% of its mean size), with the right sign in 40 of the 53 changes of 10 kJ/mol or more.", "On 29, the kelvins at which a measured pressure is reached were off by 8%, 12%, 8% and 12%, in that order of methods, and the pressures by a mean 1.0, 1.6, 1.0 and 1.7 powers of ten. For the 16 metal-organics, hypothetical packings included, log10 of the calculated pressure over the measured one averaged +1.2, +1.9, +0.1 and +2.4, and 9 M(acac)3's entropies of sublimation were 12 to 20% too high, which r²SCAN+rVV10's high enthalpies offset.", "Hypothetical packings were off by 24% in 25 enthalpies and 15% in 6 temperatures, in rev-vdW-DF2. The worst temperature, ZrBr4's, was off by -44%.", "A second DFT program, our DFT code, repeated 44 early crystals' static energies on the same structures. It differed by a mean 1.5% in r²SCAN+rVV10, but was always lower in rev-vdW-DF2: by 4 to 7% for compounds with carbon, and by up to 18% for halides.", "In small crystals, 680 eV (six tested) or finer grids (five) moved the static energies by 0.6% at most. Another 3 Å on the least vacuum and the mesh's least repeat (eleven) moved them by up to 0.3%, or 2% in SbI3. A larger cell for the vibrations moved six crystals' entropies by up to 1.6%, and their lowest optical modes by up to 7%, but in 39 whose first cell had forces of over 0.04 eV/Å it moved the entropy by up to 6%, and in 17 of those a low mode by 10 to 58%. ", "For a random 30 early molecules of over 35 atoms, a longer search of the gas's shapes, from another seed, gained at most 0.6 kJ/mol (0.3% of the static energy). "], "spin": {"net_unpaired_electrons": "0", "about": "No other spin of the crystal's own molecule was calculated."}, "sublimation": [{"change": "In2(C10H22N2O2)(Me)4, crystal → In2(C10H22N2O2)(Me)4, gas", "static_energy_kJ_per_mol": {"rev-vdW-DF2": 120.3, "r²SCAN-D4": 109.1, "r²SCAN+rVV10": 126.4, "PBE0-D4": 104.6, "range": "21.8 kJ/mol, 19% of their mean size"}, "enthalpy_at_298_K_kJ_per_mol_guessed_as_2RT_less": {"rev-vdW-DF2": 115.4, "r²SCAN-D4": 104.1, "r²SCAN+rVV10": 121.4, "PBE0-D4": 99.7, "range": "21.7 kJ/mol, 20% of their mean size"}}], "parts_of_the_first_static_energy_kJ_per_mol": {"parting_the_rigid_molecules_in_rev-vdW-DF2": 123.4, "their_relaxing_in_the_gas_in_rev-vdW-DF2": -3.0, "the_D4_term_of_r²SCAN-D4": 71.3, "the_D4_term_of_PBE0-D4": 114.4}, "in_rev-vdW-DF2": {"mean_bonds_Å": {"relaxed_crystal": {"In–O": 2.15, "In–C": 2.175, "In–N": 2.332}, "gas": {"In–O": 2.149, "In–C": 2.173, "In–N": 2.348}}, "crystal": {"density_g_per_cm3": 1.662, "short_contacts_between_molecules_Å": {"C···H": 2.76, "H···H": 2.32, "O···C": 3.37, "In···C": 3.72}, "space_group": "C2/c", "hall_symbol": "-C 2yc", "cell_Å_and_degrees": [14.731, 7.739, 17.278, 90.0, 93.43, 90.0], "fractional_sites": "In 0.5575 0.5765 0.8582; O 0.6078 0.5977 0.7443; N 0.9286 0.2252 0.8097; C 0.8928 0.3878 0.9287; C 0.7694 0.3336 0.8245; C 0.8338 0.0892 0.9054; C 0.9527 0.3822 0.7659; C 0.8555 0.2610 0.8666; C 0.6395 0.7516 0.9325; C 0.5168 0.3073 0.8614; H 0.8460 0.3919 0.9760; H 0.8987 0.5207 0.9070; H 0.9600 0.3471 0.9538; H 0.7159 0.3430 0.8663; H 0.7451 0.2473 0.7770; H 0.7792 0.4638 0.8006; H 0.7798 0.1094 0.9459; H 0.8937 0.0380 0.9394; H 0.8109 0.9921 0.8622; H 0.9511 0.4953 0.8044; H 0.8994 0.4006 0.7188; H 0.7118 0.7254 0.9244; H 0.6272 0.7348 0.9942; H 0.6245 0.8862 0.9157; H 0.5644 0.2315 0.8284; H 0.5160 0.2558 0.9207; H 0.9484 0.8016 0.8323"}, "gas": {"In2(C10H22N2O2)(Me)4": {"search": "The learned potential OrbMol-v2 relaxed 24 shaken starts, with any groups turned, and no other isomer tried. DFT relaxed the shape that it has in the crystal's start, and the potential's lowest. They ended within 0.3 kJ/mol.", "ligand_atoms_at_bonding_distance": "In has 2 C and 1 N and 1 O (×2)", "dipole_D": 3.61, "structure_Å": "In -0.271 -1.187 1.701; In -0.524 0.582 -1.940; O 0.701 -1.443 -0.199; O -1.249 1.026 0.034; N -0.370 1.098 1.168; N 1.348 -0.353 -0.874; C -0.219 2.012 3.487; C -1.146 3.448 1.627; C -2.428 1.467 2.471; C 3.047 0.141 -2.638; C 1.747 -1.985 -2.675; C 3.503 -1.653 -0.918; C 0.945 1.611 0.709; C 1.911 0.563 0.149; C -1.030 2.025 2.187; C 2.430 -0.959 -1.766; C 1.265 -1.398 3.244; C -2.225 -2.036 1.343; C 0.143 2.469 -2.821; C -1.813 -1.038 -2.557; H -0.763 2.594 4.247; H 0.776 2.469 3.382; H -0.092 0.989 3.874; H -1.760 4.061 2.304; H -1.630 3.424 0.640; H -0.166 3.940 1.534; H -2.930 2.107 3.212; H -2.374 0.448 2.889; H -3.027 1.432 1.554; H 3.743 -0.325 -3.351; H 3.622 0.879 -2.061; H 2.278 0.675 -3.216; H 2.499 -2.435 -3.341; H 0.979 -1.510 -3.308; H 1.267 -2.773 -2.083; H 4.184 -2.214 -1.575; H 3.031 -2.357 -0.219; H 4.112 -0.935 -0.348; H 1.466 2.076 1.560; H 0.750 2.400 -0.037; H 2.744 1.130 -0.294; H 2.323 -0.060 0.961; H 1.891 -2.267 2.995; H 0.822 -1.557 4.237; H 1.903 -0.503 3.281; H -2.105 -2.978 0.789; H -2.772 -2.234 2.275; H -2.779 -1.320 0.724; H -0.615 3.239 -2.612; H 0.268 2.387 -3.910; H 1.098 2.788 -2.379; H -2.847 -0.793 -2.277; H -1.766 -1.222 -3.638; H -1.492 -1.932 -2.008"}}}, "doubts": ["In is larger than Ga, and has few and small ligands here, so the real compound may well form bridges, and be far less volatile."], "run_times": ["r²SCAN single point on a molecule, to choose its spin, in VASP (54 atoms): 84 s on 16 vCPUs (AMD EPYC).", "rev-vdW-DF2 relaxation of a crystal and its cell in VASP (108 atoms): 1,568 s on 16 vCPUs (AMD EPYC).", "single points on a crystal, up to r²SCAN+rVV10, in VASP (108 atoms): 610 s on 16 vCPUs (AMD EPYC).", "single points on a crystal, up to PBE0, in VASP (108 atoms): 8,036 s on 16 vCPUs (AMD EPYC).", "rev-vdW-DF2 single point on a molecule in its crystal's shape, in VASP (54 atoms): 172 s on 16 vCPUs (Intel Xeon).", "a search of a molecule's shapes, with the learned potential OrbMol-v2 (54 atoms): 133 s on 8 vCPUs (AMD EPYC).", "rev-vdW-DF2 relaxation of a molecule in VASP, 2 runs (54 atoms): 667 to 764 s each on 16 vCPUs (AMD EPYC, Intel Xeon).", "single points on a molecule, up to r²SCAN+rVV10, in VASP (54 atoms): 751 s on 16 vCPUs (Intel Xeon).", "single points on a molecule, up to PBE0, in VASP (54 atoms): 967 s on 16 vCPUs (AMD EPYC)."]}